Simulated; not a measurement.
{"formula": "Na2BaOTe", "space_group": "P4/mmm", "property": "refractive index and optical absorption", "method": {"name": "r²SCAN+rVV10 by independent particles, moved to HSE06's gap, without excitons, local fields, phonons or spin–orbit coupling", "program": "dft", "known_error": "In our tests on 54 crystals with direct gaps over 1.2 eV, it missed the refractive index measured below the gap by 3% on average, while Abbe numbers were about a quarter too high, and absorption near the edge was often only half the measured."}, "notes": ["If p, d or f levels of Te form a band edge, spin–orbit coupling mixes them, which can brighten a weak or forbidden transition, though not one that parity forbids, and can shrink the spread between polarisations.", "The onsets share the error of HSE06's gap. In our tests on 150 semiconductors to which it gave 1 to 4 eV, HSE06 missed the measured gap by 0.3 eV on average, and was up to about 1 eV too narrow in ionic ones.", "The remaining notes are on the crystal's structure and ground state.", "The gap in r²SCAN+rVV10 is typically 20 to 30% too narrow, by our tests."], "caution": "Some of these results are doubtful; see the notes after them.", "values": {"refractive_index_at_long_wavelengths": 2.08, "electronic_permittivity": 4.34, "refractive_index_at_589_nm": 2.18, "refractive_index_at_589_nm_by_polarisation": {"across c": 2.2, "along c": 2.15}, "birefringence_at_long_wavelengths": 0.034, "birefringence_at_589_nm": 0.057, "abbe_number": null, "onset_of_direct_absorption_at_1_per_μm_eV": 3.12, "onset_above_band_gap_eV": 0.61, "onset_of_direct_absorption_at_10_per_μm_eV": 3.91, "direct_absorption_at_589_nm_per_μm": 0, "efficiency_of_an_ideal_solar_cell_0.5_μm_thick_by_direct_absorption_percent": 2.6}, "structure": {"cell": {"a": 4.9, "c": 5.147}, "sites": [["Na", "2e", 0, 0.5, 0.5], ["Ba", "1a", 0, 0, 0], ["O", "1b", 0, 0, 0.5], ["Te", "1c", 0.5, 0.5, 0]], "relaxed_in": "r²SCAN+rVV10", "starting_structure": "a calculated one from the Alexandria database"}, "ground_state": {"method": "r²SCAN+rVV10", "program": "dft", "energy_above_hull_meV_per_atom": 50, "magnetic_order": "none"}, "notes_on_the_results": {"notes": ["Every transition is moved up by 0.84 eV, which makes the least direct gap 2.51 eV, as in HSE06. That is also its band gap.", "The transition across r²SCAN+rVV10's least direct gap, at Γ, is forbidden or nearly so: its Kane energy 2|p|²/m is under 0.01 eV. The first transition at that point whose mean Kane energy is 1 eV or more lies 0.60 eV higher.", "Direct absorption that is under 1 per μm, but can still matter in a thick piece, begins at the least direct gap of 2.51 eV.", "Some polarisation reaches 1 per μm at 3.11 eV, and at 3.34 eV all of them do, a spread of 0.22 eV. By axis, it is first reached at 3.11 eV across c and 3.34 eV along c.", "Up to 10 eV, the mean ε₂, smoothed by 0.1 eV, has peaks of 10 at 5.9 eV and 7.8 at 6.8 eV.", "The mean index rises by 0.0877 from 656 to 486 nm, for an Abbe number of 13.5, which doesn't count, since the crystal absorbs at or near those wavelengths.", "Sunlight (AM1.5G) offers 6.1 mA/cm² above the band gap of 2.51 eV, of which a film 500 nm thick on a mirror, with no reflection at its front, absorbs 1.3. With only the radiative loss of a perfect absorber with that gap, a film's efficiency would be 2.6%.", "Spin–orbit coupling, which is left out, narrows the least direct gap by 0.09 eV, and may move the onsets by as much."]}, "run_times": {"this_property": ["HSE06 single point with band energies (5 atoms, 5×5×5 k-mesh, bands at 4 k-points): 6 s on 16 vCPUs (Intel Xeon).", "r²SCAN+rVV10 single point with independent-particle optics (5 atoms, 128 k-points, 54 bands, k·p interpolation between the k-points): 52 s on 4 vCPUs (Intel Xeon).", "r²SCAN+rVV10 single point with independent-particle optics (5 atoms, 128 k-points, 1 k-point for the optics, 15 empty bands): 13 s on 4 vCPUs (Intel Xeon).", "Together these used 5.9 vCPU-minutes."]}}